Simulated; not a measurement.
{"formula": "Ba4RhSbO8", "space_group": "Cmmm", "property": "spin–orbit splittings at the band edges", "method": {"name": "r²SCAN with spin–orbit coupling", "program": "dft", "known_error": "In our tests on 11 semiconductors with no atom heavier than tellurium, r²SCAN's split-off energies were typically 5% under the measured ones (in Carrier and Wei, arXiv:cond-mat/0403409), while its gaps are usually too narrow, and its spin splittings have had only one test against measurement (Sakano et al., arXiv:1205.3005)."}, "notes": ["The bands, and so the gap, were made self-consistent with spin–orbit coupling, with no atom moved.", "The crystal has an inversion, which with time reversal keeps every level twofold, so no band's spins are split.", "Coordinates of k are in the reciprocal axes of the conventional cell."], "caution": "The crystal's structure or ground state is in some doubt; see the notes after the results.", "structure": {"cell": {"a": 5.76, "b": 13.321, "c": 5.76}, "sites": [["Ba", "4i", 0, 0.3535, 0], ["Ba", "4j", 0, 0.144, 0.5], ["Rh", "2a", 0, 0, 0], ["Sb", "2c", 0.5, 0, 0.5], ["O", "4i", 0, 0.158, 0], ["O", "4j", 0, 0.3509, 0.5], ["O", "8o", 0.2535, 0, 0.2576]], "relaxed_in": "r²SCAN", "starting_structure": "a guess, made by putting other elements into another crystal's structure, and relaxing or resizing it with learned potentials"}, "values": {"r²SCAN_gap_without_the_coupling_eV": 0.51, "r²SCAN_gap_with_the_coupling_eV": 0.49, "valence_top_at": "near k = (0.01, 0.98, 0)", "conduction_bottom_at": "near k = (0.49, 0.12, 0.5)", "valence_spin_splitting_meV": 0, "valence_spin_splitting_coefficient_α_eV_Å": 0, "conduction_spin_splitting_meV": 0, "conduction_spin_splitting_coefficient_α_eV_Å": 0}, "ground_state": {"method": "r²SCAN", "program": "dft", "energy_above_hull_meV_per_atom": 0, "magnetic_order": "none"}, "notes_on_the_results": {"notes": ["Without the coupling, neither edge is a threefold level that lies clear of the other bands, so no split-off energy is given.", "The remaining notes are on the crystal's structure and ground state.", "In our tests on compounds of Rh, Ir, Pd, Pt or Au with oxygen or a halogen, so narrow a gap in r²SCAN was typically 45 to 65% narrower than HSE06's, which may itself be too wide."]}, "run_times": {"this_property": ["r²SCAN+SOC single point with band energies (14 atoms, 64 k-points, with a search for the band edges over many further k-points): 17 s on 16 vCPUs (AMD EPYC)."]}}